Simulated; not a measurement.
{"formula": "ZrGeO4", "space_group": "I4_1/a", "property": "point defect", "of": {"defect": "interstitial Zr"}, "method": {"name": "HSE06 supercell at one k-point, with the atoms held where r²SCAN left them after a search in PBEsol, and corrected for its size", "program": "VASP 6.6.1, with our DFT code for the band gap and the permittivities, and pydefect 0.10.1 for the correction", "known_error": "This sort of defect wasn't checked systematically, but donors' levels deeper than 0.1 eV were 0.3 eV from measured ones on average, and anion vacancies' 0.5 eV."}, "notes": ["Charges from +5 to 0 were calculated, in a supercell of 96 atoms whose images lie 9.7 Å apart. There, at one mean-value k-point, away from Γ, VASP relaxed 15 defect structures with PBEsol, and then, with r²SCAN, the best at each charge that the defect held. A relaxation stops, often at its first step in the second functional, once it is predicted to gain under 4 meV more in the first or 8 meV in the second, and that gain is counted. One that runs out of steps may have up to 50 meV left. The size correction (after Kumagai and Oba) uses a static permittivity of 14.5 to 18.4 by axis.", "Only its likeliest places were calculated, so a lower one may have been missed. Only the nearest neighbours are listed, so longer bonds may be left out.", "The remaining notes are on the crystal's structure and ground state.", "The gap in r²SCAN is typically 20 to 30% too narrow, by our tests."], "caution": "Some of these results are doubtful; see the notes after them.", "structure": {"origin_choice": 2, "cell": {"a": 4.872, "c": 10.595}, "sites": [["Zr", "4a", 0, 0.25, 0.125], ["Ge", "4b", 0, 0.25, 0.625], ["O", "16f", 0.172, 0.0166, 0.2935]], "relaxed_in": "r²SCAN", "starting_structure": "a measured one from the Crystallography Open Database"}, "values": {"host_band_gap_eV": 5.78, "stable_charges": [4, 0], "further_charges_may_be_stable": true, "transition_levels": [{"charges": "+4/0", "above_valence_band_eV": 4.11, "below_conduction_band_eV": 1.67}]}, "ground_state": {"method": "r²SCAN", "program": "our DFT code", "energy_above_hull_meV_per_atom": 0, "magnetic_order": "none"}, "notes_on_the_results": {"notes": ["VASP then ran HSE06 on seven of the defect's structures and on the perfect cell, with the atoms held. Those are the states that were stable in r²SCAN or might become so, and the hybrid hasn't tested any other charge. The valence-band top is the perfect cell's highest level, moved by r²SCAN's step from its k-point to the true top, and the gap of 5.8 eV is HSE06's by our DFT code.", "The study in r²SCAN has these doubts. At a charge of +5, but for the move of the valence-band top to HSE06's, holes are bound hardly more deeply than in the perfect crystal, if at all, and may lie on the host. So that charge isn't counted. Whether a charge more positive than +4 is stable isn't known, since that turns on an energy that this method can't give. The hybrid ran only on its structures, so a level beside a charge of +5 isn't settled here either.", "As the Fermi level rises through the gap, the defect's charge goes from +4 to 0. (+4/0) lies 4.11 eV above the valence-band top and 1.67 eV below the conduction-band bottom. It takes more than one electron at once (negative U), and there the charge +3 lies 0.65 eV higher, +2 lies 0.01 eV higher and +1 lies 0.17 eV higher. No negative state was found to be stable in the gap.", "Counting from the valence-band top, the study from r²SCAN's energies, in the same gap, has (+5/+4) at 0.28 eV; (+4/0) at 4.13 eV. Not all of that study's levels are settled.", "At a charge of +4, it has 6 O at 1.95 to 2.30 Å, and one Ge atom has moved 1.8 Å away from it. At a charge of 0, it has 6 O at 2.07 to 2.26 Å.", "At a charge of +5, HSE06 leaves a force of 0.8 eV/Å, net of any in the perfect cell, on an atom of a localised state that misses being stable by 0.19 eV, so that state might gain up to some tenths of an eV by relaxing.", "Where Zr has a partly filled d or f shell, its levels are less sure, since its structures and spins are r²SCAN's, and a hybrid too can misplace such a shell. No run was made at a negative charge, since the search stops where PBEsol shows no level of the defect's own for more electrons, so such a state isn't ruled out.", "HSE06 often makes so wide a gap too narrow, by a few tenths of an eV or, in the widest, by over 2 eV, so levels may lie further from one edge or both than is given, and one just inside the true gap may be missed."]}, "run_times": {"this_property": ["Our DFT code, r²SCAN single point (12 atoms, 75 k-points): 4 s on 4 vCPUs (Intel Xeon).", "Our DFT code, HSE06 single point with band energies (12 atoms, 4×4×4 k-mesh, bands at 4 k-points): 38 s on 16 vCPUs (AMD EPYC).", "Our DFT code, r²SCAN single point with band energies (12 atoms, 147 k-points, bands at 4 k-points): 8 s on 4 vCPUs (AMD EPYC).", "Our DFT code, r²SCAN DFPT Γ-point phonons, permittivity and Born charges with their ground state (12 atoms, 75 k-points, further k-points of its own for the field's response): 14 s on 16 vCPUs (AMD EPYC).", "pydefect, finite-size charge corrections, 32 runs: 2 to 5 s each on 4 vCPUs (AMD EPYC), summing to 86 s.", "Its runs, timed or not, include those on the perfect crystal, and the semilocal search for the defect's structures."]}}